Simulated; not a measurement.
{"formula": "Zn3V2O8", "space_group": "C2/c", "property": "dielectric response", "method": {"name": "r²SCAN perturbation theory, at 0 K", "program": "dft", "known_error": "In our tests against measurements, in r²SCAN, electronic permittivities under 5, in transition metals' compounds, were typically 10% off (4 crystals), and static ones under 20 were 4% off (85, mostly measured at room temperature)."}, "notes": ["The indices and the reflectance, at normal incidence, hold well below the gap and above the vibrations, and the polarisability is by Clausius and Mossotti's relation. A single permittivity is a mean over directions, and the single index and the reflectance follow from the mean electronic permittivity. The principal indices are listed lowest first, and the birefringence is their spread.", "Tensors have x along a and y in the plane of a and b, and a Born tensor is that of the atom at its site's listed position, with a row for each direction of the field. An element's sites are numbered in the structure's order.", "The listed frequencies are harmonic, at Γ and transverse, with each degenerate set given once. Stability away from Γ wasn't calculated.", "The remaining notes are on the crystal's structure and ground state.", "In our tests on thirteen oxides of pentavalent V, the gap in r²SCAN was from 13% narrower than the measured one to 30% wider, and more often wider."], "caution": "Some of these results are doubtful; see the notes after them.", "values": {"static_permittivity": 11.1, "electronic_permittivity": 4.09, "ionic_permittivity": 6.97, "refractive_index": 2.02, "principal_refractive_indices": [2.017, 2.025, 2.028], "birefringence": 0.011, "reflectance_below_the_gap": 0.115, "electronic_polarisability_Å3_per_formula_unit": 19.3, "static_permittivity_tensor": [[9.18, 0, -1.63], [0, 11.8, 0], [-1.63, 0, 12.2]], "electronic_permittivity_tensor": [[4.1, 0, -0.01], [0, 4.11, 0], [-0.01, 0, 4.07]], "born_charges_e": [{"site": "Zn1", "mean": 2.33, "tensor": [[2.9, 0, 0.24], [0, 2.56, 0], [0.16, 0, 1.52]]}, {"site": "Zn2", "mean": 2.6, "tensor": [[2.34, 0.2, -0.19], [0.1, 2.58, 0.05], [0.02, 0.24, 2.9]]}, {"site": "V", "mean": 3.75, "tensor": [[3.71, -0.06, 0.04], [0.1, 3.74, 0.04], [-0.2, -0.37, 3.79]]}, {"site": "O1", "mean": -1.58, "tensor": [[-1.45, 1.09, -0.13], [1.02, -2.5, 0.33], [-0.11, 0.22, -0.78]]}, {"site": "O2", "mean": -2.04, "tensor": [[-1.66, 0.67, -0.49], [0.68, -2.6, 1.12], [-0.56, 1.36, -1.87]]}, {"site": "O3", "mean": -1.92, "tensor": [[-0.98, 0.18, 0.23], [0.2, -1.12, -0.21], [0.25, -0.36, -3.67]]}, {"site": "O4", "mean": -1.97, "tensor": [[-3.4, 0.28, 0.41], [0.08, -1.38, -0.42], [0.51, -0.28, -1.12]]}], "infrared_active_frequencies_cm-1": [88, 99, 103, 116, 117, 131, 158, 176, 177, 186, 196, 213, 232, 258, 265, 273, 298, 312, 328, 341, 390, 400, 411, 425, 452, 467, 512, 533, 716, 731, 750, 766, 781, 807, 920, 924], "permittivity_that_each_adds": [0.48, 0.45, 0.53, 0.11, 0.11, 0.08, 0.78, 0.38, 0.14, 0.25, 1.21, 0.03, 0.08, 0.28, 0.06, 0.07, 0.15, 0.01, 0.05, 0.0, 0.09, 0.1, 0.01, 0.04, 0.01, 0.01, 0.04, 0.11, 0.05, 0.49, 0.45, 0.01, 0.03, 0.16, 0.04, 0.12], "other_optical_frequencies_cm-1": [63, 79, 97, 113, 113, 118, 135, 145, 163, 170, 185, 186, 214, 215, 224, 229, 253, 275, 278, 301, 318, 333, 351, 354, 364, 440, 442, 451, 452, 506, 523, 734, 755, 812, 842, 859, 913, 925, 927], "highest_polar_longitudinal_frequency_cm-1": 987}, "structure": {"cell": {"a": 9.795, "b": 6.858, "c": 10.111, "beta": 110.41}, "sites": [["Zn", "4e", 0, 0.2158, 0.25], ["Zn", "8f", 0.1394, 0.4203, 0.9723], ["V", "8f", 0.1678, 0.1642, 0.6861], ["O", "8f", 0.0716, 0.0396, 0.1409], ["O", "8f", 0.0716, 0.3624, 0.5939], ["O", "8f", 0.2056, 0.1959, 0.8647], ["O", "8f", 0.1719, 0.3669, 0.3525]], "relaxed_in": "r²SCAN", "starting_structure": "a guess, made by putting other elements into another crystal's structure, and relaxing or resizing it with learned potentials"}, "ground_state": {"method": "r²SCAN", "program": "dft", "energy_above_hull_meV_per_atom": 3, "magnetic_order": "none"}, "notes_on_the_results": {"notes": ["The k-mesh may be coarse for the vibrations. It wasn't refined further, since a small error in their forces would change the static permittivity by under 4%.", "Of the 6.97 that the ions add to the mean permittivity, 1.21 comes from the vibration at 196 cm⁻¹ (kinetic energy 48% O, 37% Zn and 15% V) and 0.78 from that at 158 cm⁻¹ (57% O, 24% V and 19% Zn). The lowest vibration that adds 0.1 or more is at 88 cm⁻¹ (62% Zn, 27% O and 10% V), and adds 0.48. The polar vibrations' mean frequency, weighted by what each adds and taken over inverse squares, is 158 cm⁻¹.", "The lowest optical vibration's kinetic energy is 41% Zn, 32% O and 27% V, and the highest one's 79% O and 21% V.", "The structure's symmetry forbids piezoelectricity.", "The remaining notes are on the crystal's structure and ground state.", "The crystal's relaxation moved far from the starting structure."]}, "run_times": {"this_property": ["r²SCAN DFPT Γ-point phonons, permittivity and Born charges with their ground state (26 atoms, 30 k-points, further k-points of its own for the field's response): 46 s on 16 vCPUs (AMD EPYC)."]}}